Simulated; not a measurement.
{"formula": "Mn4NiZnN2", "space_group": "P-6m2", "property": "magnetocrystalline anisotropy and orbital moments", "method": {"name": "r²SCAN with spin–orbit coupling, in the projected form, by second variation, summed by tetrahedra, without the spins' canting", "program": "dft", "known_error": "On 20 ferromagnetic metals in our tests, given their measured structures and orders, it had the measured easy direction for 16 and the anisotropy constant within a factor of two for 10, but another order can reverse its sign. r²SCAN has no unique form for spins that can tilt. On 60 random magnets with small cells, in the DFT code but with smearing, older PAW data and coarser k-meshes, the spin–orbit part in its multicollinear form, which we trust less, differed from the projected form's by a median of 21%, and had the other sign for 6."}, "notes": ["The anisotropy is for 0 K, and includes the dipolar energy. We haven't tested the orbital moments against measurements.", "The remaining notes are on the crystal's structure and ground state.", "r²SCAN can give a metal moments that are too large, or that the real one lacks, and can choose the wrong order.", "r²SCAN's large moments on Mn made several metals' volumes over 5% too large in our tests."], "caution": "The crystal's structure or ground state is in some doubt; see the notes after the results.", "structure": {"cell": {"a": 2.857, "c": 12.874}, "sites": [["Mn", "2g", 0, 0, 0.333], ["Mn", "2h", "1/3", "2/3", 0.1486], ["Ni", "1a", 0, 0, 0], ["Zn", "1d", "1/3", "2/3", 0.5], ["N", "2i", "2/3", "1/3", 0.2447]], "relaxed_in": "r²SCAN", "starting_structure": "a calculated one from the Open Quantum Materials Database"}, "values": {"anisotropy_constant_MJ_per_m3": 0.37, "anisotropy_energy_meV_per_magnetic_atom": 0.052, "easy_axis": "a", "hard_axis": "[120]", "direction_is_clear_of_the_k_point_error": true, "orbital_moments_μB": {"spins along a": {"Mn1": 0.001, "Mn2": 0.004, "Ni": 0.028}, "spins along c": {"Mn1": 0.003, "Mn2": 0.005, "Ni": 0.035}}}, "ground_state": {"method": "r²SCAN", "program": "dft", "energy_above_hull_meV_per_atom": 101, "magnetic_order": "antiferromagnetic"}, "notes_on_the_results": {"notes": ["In the calculated order, spins are opposed in 2/3 of the Mn1–Mn1 pairs at 2.86 Å and in 2/3 of the Mn2–Mn2 pairs at 2.86 Å. An element's sites are numbered as they come in the structure. The real crystal's pattern can be another.", "Spin–orbit coupling is added to the collinear state by second variation. In r²SCAN the spin moments within atomic spheres are Mn1 ±3.07, Mn2 ±3.20, Ni ±0.49, Zn ±0.05 μB. The magnetic atoms are taken to be those of Mn1 and Mn2.", "The easiest direction is a. Spins along c cost 0.052 meV per magnetic atom more, and along [120], the hardest, 0.080. The barrier between the first two is K = 0.365 MJ/m³, to within about 0.009 from the k-points and how they are summed. The order has less symmetry than the crystal, and this is for the domain whose spins are reversed by the shortest step along [110] and kept by that along a.", "In meV per magnetic atom, the energy along c less that along a is made of +0.0205 from spin–orbit coupling in second variation with smearing, +0.0021 from removing the smearing and +0.0292 from the dipolar fields between the atoms (without a sample's shape). Half the change in each element's spin–orbit energy is Mn +0.0135, Ni +0.0144, Zn −0.0086, N +0.0006. That splits what two elements cause together equally between them, and would add up to the first part if second order were exact.", "Orbital moments are means over a site's atoms, projected on orthogonalised (Löwdin) atomic orbitals, in second variation, and positive where parallel to the atom's spin.", "The dipolar part is summed over the spin density of the run without spin–orbit coupling. It leaves out each atom's field on itself, taking an atom to be all the points that lie nearest to it. With touching spheres as the atoms, it would be +0.0286 meV per magnetic atom, in place of +0.0292.", "In its projected form, r²SCAN sees the spin density only along the direction that is being tested, so a tilt of the spins away from that direction has no exchange field. Symmetry lets the spins cant when they lie along some of these directions. The projected form leaves out the energy of that canting, which can exceed the whole anisotropy, and reverse its sign.", "The finest k-mesh has 2,352 points. The directions' energies are summed on it by tetrahedra, which have no smearing but converge more slowly with the k-mesh. The density, the spin and orbital moments and the elements' shares have a Gaussian smearing of 0.1 eV. The PAW data and the cutoff, of 561 eV, are the defaults of the DFT code.", "The remaining notes are on the crystal's structure and ground state.", "In its magnetic order, a distortion strains the crystal by up to 1.0% and shifts atoms by up to 0.06 Å, which is averaged out in the structure that is given."]}, "run_times": {"this_property": ["r²SCAN single point (16 atoms, 294 k-points, spin-polarised): 42 s on 8 vCPUs (Intel Xeon).", "NumPy and SciPy, dipolar sum over the spin density: 4 s on 8 vCPUs (Intel Xeon).", "r²SCAN single point with force-theorem magnetic anisotropy, continued from the converged state (16 atoms, 294 k-points, 2,352-point k-mesh for the non-self-consistent bands, spin-polarised): 11 min on 8 vCPUs (Intel Xeon).", "Together these used 90 vCPU-minutes."]}}